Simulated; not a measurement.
{"formula": "Ti3Co2Rh", "space_group": "P4/mmm", "property": "optical response and colour of a metal", "method": {"name": "r²SCAN", "program": "dft", "known_error": "In our tests on 21 metals, its reflectance near 633 nm missed the measured one by 4 percentage points in the median, but by 19 to 28 in copper, TiN and AuAl₂, and in an earlier test by 38 in VN."}, "notes": ["The spectrum is that of independent particles, without local fields or spin–orbit coupling. The free electrons' damping isn't calculated, but taken as 0.1 eV. The transitions between bands are smeared by 0.1 eV, and their lifetimes, which would smooth peaks and dips, are left out.", "A reflectance is a flat surface's at normal incidence, and the colour is that of its mirror reflection in daylight. They and ε are means over polarisations. The film is free-standing and has that mean ε, and the sunlight is AM1.5G. The sphere is far smaller than the wavelength, and a value for a range is a mean over photon energy. The dip is the lowest clear local minimum from 390 to 750 nm, and its place is only rough.", "These are the figures of the magnetic order that is given, and can change much with that order. The plasma energy and colour can be far off if the moments are false.", "The lowest plasmon is taken as the first energy at which ε₁ rises through zero with an ε₂ under 2, or under 5 if that zero is sharp. The strongest peak of energy loss can lie far higher. Over 8 eV ε₁ often grazes zero, so the plasmon can be many eV wide, and another zero could have counted. Its energy hasn't been tested against measurement.", "The remaining notes are on the crystal's structure and ground state.", "r²SCAN can give a metal moments that are too large, or that the real one lacks, and can choose the wrong order."], "values": {"unscreened_plasma_energy_of_free_electrons_eV": 3.82, "least_unscreened_plasma_energy_over_polarisations_eV": 2.52, "polarisation_of_plasmon_and_onset": "across c", "lowest_plasmon_eV": 14.69, "interband_onset_eV": null, "reflectance_percent": {"450 nm": 51, "550 nm": 49, "633 nm": 46, "650 nm": 46}, "permittivity_at_633_nm": {"ε1": 11, "ε2": 17}, "dip_in_reflectance": {"wavelength_nm": 740, "reflectance_percent": 44}, "interband_ε2": {"0.5 eV": 55, "0.75 eV": 36, "1 eV": 28, "1.25 eV": 22, "1.5 eV": 16, "2 eV": 17, "3 eV": 25, "5 eV": 11}, "colour_CIELAB": {"L*": 75, "a*": 0, "b*": -3, "C*": 3}, "sunlight_absorbed_by_an_opaque_piece_percent": 47, "daylight_through_a_10_nm_film_percent": 22, "width_of_hyperbolic_range_eV": 0.0, "absorption_of_a_small_sphere_in_water_um2_per_um3": {"400 to 700 nm": 8.7, "700 to 1350 nm": 6.3}, "mean_interband_ε2_from_800_to_2500_nm": 29}, "structure": {"cell": {"a": 3.019, "c": 9.1}, "sites": [["Ti", "1a", 0, 0, 0], ["Ti", "2g", 0, 0, 0.3238], ["Co", "2h", 0.5, 0.5, 0.1655], ["Rh", "1d", 0.5, 0.5, 0.5]], "relaxed_in": "r²SCAN", "starting_structure": "a calculated one from the Alexandria database"}, "ground_state": {"method": "r²SCAN", "program": "dft", "energy_above_hull_meV_per_atom": 0, "magnetic_order": "ferromagnetic"}, "notes_on_the_results": {"notes": ["The free electrons' plasma energy is 3.82 eV (4.3 across c and 2.5 along c). The plasmon is given for light polarised across c, where the crystal conducts best. That polarisation's ε₁ first rises through zero at 1.39 eV, but with an ε₂ of 18 that is too damped to count as a plasmon. The lowest zero that is sharp, or has little loss, is the plasmon at 14.69 eV.", "Up to 8 eV, the mean ε₂ of the transitions between bands has a local peak of 25 at 3.0 eV. For light polarised across c, the ε₂ of the transitions between bands is already over 1 at 0.3 eV, the lowest energy that is looked at, so no onset is given. A clear window, in which it stays under 1 just above the plasmon, is looked for only where the plasmon lies under 5 eV.", "At 633 nm, depending on the polarisation, it reflects 45% across c and 48% along c, a contrast of 3 points.", "Between 0.5 and 5 eV, a small sphere of it in water absorbs with its most prominent peak at 1.52 eV, where its cross-section for each volume is 8.3 μm² per μm³ and ε is 3.0 + 15i for the polarisation that absorbs most. By 5 eV that cross-section has risen further, to 44. The sphere's plasmon needs ε₁ near −3.5 and a small ε₂.", "From 3.57 eV to 3.97 eV, ε₁ is negative for one polarisation and positive for another, and that is the widest of several such stretches. But to count as hyperbolic it has to be larger in size than ε₂ in both, and no such range is 0.05 eV wide. Within that stretch it comes nearest at 3.84 eV, where ε is −3.2 + 22i across c and 1.2 + 20i along c."]}, "run_times": {"this_property": ["r²SCAN single point with independent-particle optics (6 atoms, 1,024 k-points, 105 bands, k·p interpolation between the k-points, spin-polarised): 2.5 min on 4 vCPUs (AMD EPYC)."]}}